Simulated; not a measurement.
{"step": "Ti(N(CH3)2)2* + H* → Ti(N(CH3)2)* + HN(CH3)2*", "face": "Al₃Ti(110)", "about": "Part of a network of reactions for the thermal atomic layer deposition of Al3Ti on itself. The slab was cut from the crystal at rev-vdW-DF2's lattice (a = 3.833, c = 8.610 Å), and is 8.1 Å thick, with its lowest 57% of atoms held and Al outermost. In rev-vdW-DF2 it had the lowest surface energy of 23 endings of 9 low-index faces that aren't polar, each in its smallest cell, at chemical potentials midway between those of the film's equilibria with its two neighbouring solids. In rev-vdW-DF2's tests of this slab with Cl, CO and an adatom, a finer k-mesh than the energies' moved an energy of adsorption by up to 0.03 eV (1.9%), a wider cell (where the site was the same) by 0.007 eV (0.5%), and more held layers by 0.07 eV (4.5%), where the percentages are of those energies' mean size.", "method": "Plane-wave PAW DFT in our DFT code. rev-vdW-DF2 made the structures and vibrations, from starts that learned potentials proposed, and r²SCAN+rVV10, optB88-vdW and RPBE are single points on those structures. optB88-vdW is close kin to rev-vdW-DF2, so their agreement shows little, and RPBE has no dispersion, so it binds large fragments too weakly. A star marks what is adsorbed. Each fragment is alone in its cell on a clean face, where a film that grows is crowded and rough. Energies are electronic, with no zero-point energy unless they say so. The slab is Al66Ti18, with its lowest 48 atoms held, in a cell of 1.40 nm² by 25 Å, with a dipole correction. Its k-mesh is 2×2 shifted for structures and 3×3 shifted for energies, which are extrapolated from a Gaussian smearing of 0.2 eV. Each energy had a search for lower electronic states. rev-vdW-DF2's also tested for a magnet, and the other methods have spin only where it found one. Wavenumbers are with the slab held still, so by the reduced mass the stretch of a bond to one of its atoms is too low, by up to about half where that atom is much the lighter. Reactants and products are each at their lowest found, and apart, from runs that aren't among those timed here. Atoms count as bonded within 1.22 times the sum of their covalent radii plus 0.1 Å, and hollows of different stacking aren't told apart.", "search": "The learned potential PET-MAD began 36 scans and 80 guesses with the bonds half made, and refined the lowest. Another learned potential climbed from 32 copies of the lowest tops. DFT tried 2 of the lowest paths, and a lower one may exist. Moves between sites and conformers are taken to be faster than the step. One calculator jumped between all these structures, which is the likely cause of any warning on its trajectory's energy.", "known_errors": ["Against 15 barriers of small molecules on Ru, Rh, Ir and NiAl, derived from measurements (three are those of functionals that match molecular beams, one of them RPBE), the mean absolute error was 0.41 eV (46% of the mean size) in rev-vdW-DF2, 0.50 (55%) in r²SCAN+rVV10, 0.35 (39%) in optB88-vdW and 0.16 (18%) in RPBE. On average rev-vdW-DF2 put the 7 from the gas 0.56 eV (77%) too low, the 5 splittings on the surface 0.29 eV (31%) too low and the 3 recombinations 0.28 eV (22%) too high. In rev-vdW-DF2, 29 differences between them of over 0.2 eV (0.87 on average) were 58% off, and 86% had the right sign. So rev-vdW-DF2 missed our pass mark (0.2 eV and 25%, with differences under 50% off and 85% right in sign). RPBE met it. Trends between faces are barely tested. No measured case had a halogen, a precursor or a large ligand, or was on Mo or a silicide.", "In all 26 whole reactions that were checked against tabulated enthalpies (of metal halides, carbonyls and RuO₄), all four methods put the way from the gaseous precursor to the film too far uphill, by a mean 1.6 to 1.9 eV a molecule (47% to 57% of the mean size). Their spread doesn't show this error, and how it's shared among the steps is unknown.", "A random 162 steps were searched again on PET-MAD alone, about three times as hard and from another seed. In rev-vdW-DF2 its top was over 0.1 eV lower (about 14% of a typical barrier) in 24, and that much higher in 11. Only 10 of the lower ones were converged saddles that lead to the products, and those were at most 0.5 eV lower.", "As a test of the program alone, VASP made r²SCAN+rVV10 single points on the same structures for 1099 steps of smaller fragments without spin. Its barriers differed from our DFT code's by a mean 0.004 eV (0.6% of their mean size), and by at most 0.03."], "outcome": "The top is a saddle that was converged on DFT's forces, with a negative curvature along its mode. DFT relaxations from its two sides gave the structures before and after it. Those could stop at 0.05 eV/Å, so either may be a shelf and no true minimum. It's the highest point of a path of several stages, not all of which DFT followed.", "top_above_the_reactants_eV": {"rev-vdW-DF2": 1.44, "r²SCAN+rVV10": 1.52, "optB88-vdW": 1.47, "RPBE": 1.09, "range": "0.43 eV, 31% of their mean size (0.08 eV without RPBE)"}, "reaction_energy_eV": {"rev-vdW-DF2": 0.74, "r²SCAN+rVV10": 0.69, "optB88-vdW": 0.8, "RPBE": 0.47, "range": "0.33 eV, 49% of their mean size (0.11 eV without RPBE)", "signs": "agree"}, "rates": {"about": "By transition-state theory, at kT/h over the highest in free energy of the top and the two sides, with no tunnelling, diffusion or count of equivalent paths. Where two fragments meet, a constant is per site, and is to be multiplied by both coverages. The adsorbate's atoms vibrate harmonically on a rigid slab, with imaginary modes and those under 50 cm⁻¹ raised to that, which understates the entropy of what is loosely bound.", "°C": [200, 300, 400], "forward": {"rev-vdW-DF2_zero_point_change_to_the_top_eV": 0.13, "rev-vdW-DF2_prefactor_over_the_top_at_300_°C_per_s": "9.4e+13", "log10_rate_constant_per_s": {"rev-vdW-DF2": [-2.8, 0.1, 2.2], "r²SCAN+rVV10": [-3.6, -0.5, 1.6], "optB88-vdW": [-3.2, -0.2, 2.0], "RPBE": [0.9, 3.2, 4.8], "range": [4.5, 3.7, 3.2], "range_without_RPBE": [0.8, 0.6, 0.6]}}, "backward": {"rev-vdW-DF2_zero_point_change_to_the_top_eV": -0.05, "rev-vdW-DF2_prefactor_over_the_top_at_300_°C_per_s": "3.9e+13", "log10_rate_constant_per_s": {"rev-vdW-DF2": [6.6, 7.9, 8.8], "r²SCAN+rVV10": [5.3, 6.8, 7.8], "optB88-vdW": [6.9, 8.1, 8.9], "RPBE": [7.5, 8.6, 9.4], "range": [2.2, 1.8, 1.6], "range_without_RPBE": [1.6, 1.3, 1.1]}}}, "in_rev-vdW-DF2": {"apart": {"Ti(N(CH3)2)2*": "Ti to 4 Al and 1 Ti; N to 1 Al (×2)", "H*": "H to 2 Al and 1 Ti", "Ti(N(CH3)2)*": "Ti to 4 Al and 1 Ti; N to 1 Al", "HN(CH3)2*": "N to 1 Al"}, "along_the_path": {"before": {"eV_against_the_top_on_the_structures_mesh": -0.92, "parting_Ti1–N15_Å": 2.26, "forming_N15–H20_Å": 1.03, "bonded": "Ti to 4 Al and 1 Ti; N to 1 Al"}, "top": {"eV_against_the_top_on_the_structures_mesh": 0.0, "parting_Ti1–N15_Å": 2.96, "forming_N15–H20_Å": 1.03, "bonded": "Ti to 4 Al and 1 Ti; N to 1 Al"}, "after": {"eV_against_the_top_on_the_structures_mesh": -0.28, "parting_Ti1–N15_Å": 3.82, "forming_N15–H20_Å": 1.04, "bonded": "Ti to 4 Al and 1 Ti; N to 1 Al"}}, "at_the_top": {"bonds_to_the_slab_Å": {"Ti1–Ti(s)": [2.6], "Ti1–Al(s)": [2.74, 2.82, 2.87, 2.96], "N15–Al(s)": [2.42]}, "own_bonds_Å": {"Ti1–N6": 1.93, "C2–N6": 1.44, "N6–C7": 1.46, "C11–N15": 1.48, "N15–C16": 1.48}, "bader_charge_e": 0.4, "bader_charges_e": {"Ti1": 1.0, "C2": 0.34, "N6": -1.13, "C7": 0.3, "C11": 0.29, "N15": -1.1, "C16": 0.28}, "work_function_eV": {"clean": 4.3, "with_it": 3.22}, "d_band_centre_of_the_bonded_atoms_when_clean_eV": 1.23, "moment_of_the_cell_μB": 0.65, "largest_move_of_a_slab_atom_Å": 0.14, "wavenumbers_cm-1": "107i 47 56 65 73 84 101 105 128 143 160 163 180 202 228 262 283 311 323 386 528 841 900 964 991 1032 1045 1047 1098 1105 1139 1171 1222 1223 1378 1380 1391 1399 1404 1406 1414 1422 1424 1438 1447 1452 1463 2842 2846 2883 2898 2902 2907 2912 2959 2982 2989 2993 3019 3223", "structure_Å": "Ti1 0.00 0.00 1.23; C2 2.66 0.13 2.96; H3 3.09 -0.61 2.27; H4 2.72 -0.27 4.00; H5 3.29 1.05 2.93; N6 1.29 0.42 2.61; C7 0.68 1.41 3.49; H8 1.24 2.37 3.49; H9 0.64 1.04 4.54; H10 -0.35 1.66 3.16; C11 -0.28 -3.01 3.18; H12 -0.66 -3.46 4.11; H13 0.17 -3.78 2.54; H14 0.49 -2.27 3.42; N15 -1.37 -2.34 2.43; C16 -2.07 -1.31 3.22; H17 -2.50 -1.73 4.15; H18 -1.37 -0.52 3.50; H19 -2.88 -0.88 2.61; H20 -2.06 -3.06 2.16; Ti(s) 0.17 -0.12 -1.36; Al(s) -1.22 -2.29 0.01; Al(s) 1.49 2.06 0.00; Al(s) 1.51 -2.23 0.00; Al(s) -1.26 2.14 0.08"}}, "doubts": ["Some of these results are doubtful; see the notes after them."], "notes_on_the_results": {"doubts": ["Ti(N(CH3)2)2* has a moment in r²SCAN+rVV10 that differs from rev-vdW-DF2's by over 2 μB, so that energy may include the slab's own magnetism.", "Ti(N(CH3)2)* had the program's warning on its electronic state: unconfirmed state."]}, "run_times": ["a search for a fragment's poses with the learned potential PET-MAD (103 atoms): 697 s on 16 vCPUs (AMD EPYC).", "a search for a step's saddles with the learned potential PET-MAD (104 atoms): 3,635 s on 16 vCPUs (Intel Xeon).", "rev-vdW-DF2 search for a saddle and its ends in our DFT code, with the learned potential PET-MAD choosing the steps (104 atoms): 2,650 s on 16 vCPUs (Intel Xeon).", "rev-vdW-DF2 relaxation of a slab in our DFT code (84 atoms): 22 s on 16 vCPUs (AMD EPYC).", "rev-vdW-DF2 single point on a slab in our DFT code, with a search for lower electronic states, 2 runs (84 atoms): 16 to 228 s each on 16 vCPUs (AMD EPYC).", "r²SCAN+rVV10 single point on a slab in our DFT code, with a search for lower electronic states (84 atoms): 87 s on 16 vCPUs (AMD EPYC).", "optB88-vdW single point on a slab in our DFT code, with a search for lower electronic states (84 atoms): 23 s on 16 vCPUs (AMD EPYC).", "RPBE single point on a slab in our DFT code, with a search for lower electronic states (84 atoms): 21 s on 16 vCPUs (AMD EPYC).", "searches for saddles and their ends with a learned potential, and not DFT (104 atoms): 19 s on one shared H100.", "rev-vdW-DF2 single point on a slab in our DFT code, with a search for lower electronic states (104 atoms): 164 s on 32 vCPUs (AMD EPYC).", "r²SCAN+rVV10 single point on a slab in our DFT code, with a search for lower electronic states (104 atoms): 3,354 s on 32 vCPUs (Intel Xeon).", "optB88-vdW single point on a slab in our DFT code, with a search for lower electronic states (104 atoms): 138 s on 32 vCPUs (AMD EPYC).", "RPBE single point on a slab in our DFT code, with a search for lower electronic states (104 atoms): 281 s on 32 vCPUs (Intel Xeon).", "rev-vdW-DF2 force constants of an adsorbate by finite differences in our DFT code, 4 runs (104 atoms): 682 to 1,406 s each on 16 vCPUs (AMD EPYC, Intel Xeon)."]}